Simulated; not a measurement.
{"formula": "C9H7BrO2", "space_group": "P1", "property": "spin–orbit splittings at the band edges", "method": {"name": "r²SCAN with spin–orbit coupling", "program": "dft", "known_error": "In our tests on 11 semiconductors with no atom heavier than tellurium, r²SCAN's split-off energies were typically 5% under the measured ones (in Carrier and Wei, arXiv:cond-mat/0403409), while its gaps are usually too narrow, and its spin splittings have had only one test against measurement (Sakano et al., arXiv:1205.3005)."}, "notes": ["The bands, and so the gap, were made self-consistent with spin–orbit coupling, with no atom moved.", "Coordinates of k are in the reciprocal axes of the conventional cell.", "The remaining notes are on the crystal's structure and ground state.", "In a crystal of molecules, the gap in r²SCAN+rVV10 was typically 35 to 45% narrower than by G₀W₀ in our tests."], "structure": {"cell": {"a": 6.141, "b": 6.65, "c": 9.282, "alpha": 95.5, "beta": 93.64, "gamma": 91.13}, "sites": [["C", "1a", 0, 0, 0], ["C", "1a", 0.0005, 0.2182, 0.0445], ["C", "1a", 0.0131, 0.8507, 0.0877], ["C", "1a", 0.0443, 0.8785, 0.2499], ["C", "1a", 0.2024, 0.2198, 0.2836], ["C", "1a", 0.227, 0.0271, 0.3066], ["C", "1a", 0.2258, 0.3632, 0.6554], ["C", "1a", 0.2763, 0.566, 0.6066], ["C", "1a", 0.43, 0.262, 0.7172], ["C", "1a", 0.4799, 0.3234, 0.8785], ["C", "1a", 0.4942, 0.5422, 0.922], ["C", "1a", 0.496, 0.6613, 0.6716], ["C", "1a", 0.4964, 0.691, 0.8337], ["C", "1a", 0.6266, 0.3175, 0.6377], ["C", "1a", 0.6582, 0.5097, 0.6143], ["C", "1a", 0.7964, 0.1811, 0.2712], ["C", "1a", 0.8434, 0.9755, 0.3173], ["C", "1a", 0.9925, 0.2789, 0.2065], ["H", "1a", 0.0036, 0.6952, 0.0391], ["H", "1a", 0.0674, 0.7336, 0.2926], ["H", "1a", 0.1022, 0.3806, 0.7354], ["H", "1a", 0.1532, 0.2675, 0.5619], ["H", "1a", 0.3268, 0.3355, 0.3167], ["H", "1a", 0.3674, 0.9714, 0.3661], ["H", "1a", 0.4016, 0.0991, 0.7075], ["H", "1a", 0.4993, 0.8468, 0.8817], ["H", "1a", 0.5195, 0.8058, 0.6282], ["H", "1a", 0.6536, 0.1675, 0.1935], ["H", "1a", 0.7365, 0.199, 0.6046], ["H", "1a", 0.7501, 0.2773, 0.3657], ["H", "1a", 0.7893, 0.5649, 0.5542], ["H", "1a", 0.9763, 0.4422, 0.2171], ["O", "1a", 0.0054, 0.3459, 0.9587], ["O", "1a", 0.1628, 0.6473, 0.519], ["O", "1a", 0.5044, 0.1967, 0.9644], ["O", "1a", 0.7414, 0.8935, 0.4038], ["Br", "1a", 0.5158, 0.616, 0.1264], ["Br", "1a", 0.9824, 0.9273, 0.7954]], "relaxed_in": "r²SCAN+rVV10", "starting_structure": "a measured one from the Crystallography Open Database"}, "values": {"r²SCAN_gap_without_the_coupling_eV": 2.55, "r²SCAN_gap_with_the_coupling_eV": 2.55, "valence_top_at": "zone-boundary point k = (0.5, 0.5, −0.5)", "conduction_bottom_at": "zone-boundary point k = (0, 0.5, 0)", "valence_spin_splitting_meV": 0, "valence_spin_splitting_coefficient_α_eV_Å": "under 0.05", "conduction_spin_splitting_meV": 0, "conduction_spin_splitting_coefficient_α_eV_Å": "under 0.05"}, "ground_state": {"method": "r²SCAN+rVV10", "program": "dft", "energy_above_hull_meV_per_atom": 306, "magnetic_order": "none"}, "notes_on_the_results": {"notes": ["Without the coupling, neither edge is a threefold level that lies clear of the other bands, so no split-off energy is given.", "Spins at the valence edge: the band's two branches lie within 1 meV of each other. Near the zone-boundary point k = (0.5, 0.5, −0.5) they have no splitting that is linear in k, or one with a coefficient under 0.05 eV Å. The fit gives about 0.009, which is too small to be resolved here.", "Spins at the conduction edge: the band's two branches lie within 1 meV of each other. Near the zone-boundary point k = (0, 0.5, 0) they have no splitting that is linear in k, or one with a coefficient under 0.05 eV Å. The fit gives about 0.015, which is too small to be resolved here."]}, "run_times": {"this_property": ["r²SCAN single point, 2 runs (38 atoms): 5 s (24 k-points) and 21 s (108 k-points) on 16 vCPUs.", "r²SCAN single point with band energies, 3 runs (38 atoms, 24 k-points): from 11 s (bands at 51 k-points) to 47 s (bands at 126 k-points) on 16 vCPUs, summing to 73 s.", "r²SCAN+SOC single point with band energies (38 atoms, 24 k-points, with a search for the band edges over many further k-points): 1.9 min on 16 vCPUs (Intel Xeon).", "Together these used 57 vCPU-minutes."]}}